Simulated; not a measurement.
{"formula": "CoIn2GeO6", "space_group": "R3", "property": "effective masses", "method": {"name": "r²SCAN+U without spin–orbit coupling or phonons, as the bare bands' conductivity masses, averaged over each edge's carriers at 300 K", "program": "The DFT code and BoltzTraP2 26.3.1"}, "notes": ["A carrier's mass is the harmonic mean over directions.", "The distance to the next band is the least at one k-point, among the states within 0.1 eV of the edge.", "The masses are averaged over magnetic domains.", "Spin–orbit coupling on its heavy atoms can change the masses markedly.", "The moments are held in their order, which a real crystal may have lost at 300 K. Another order, even of nearly the same energy, can halve or double a heavy mass.", "These masses can depend strongly on the U, and with the same U two codes differed by a quarter in one of our tests. Real carriers in such a crystal may hop as small polarons, which are left out.", "The remaining notes are on the crystal's structure and ground state.", "In our tests on oxides, the gap in r²SCAN with a U missed measured ones by 0.5 eV on average, and was about as often too wide as too narrow.", "r²SCAN+U can choose the wrong magnetic order, or give one to a crystal that really has none."], "caution": "Some of these results are doubtful; see the notes after them.", "structure": {"cell": {"a": 5.272, "c": 13.888}, "sites": [["Co", "3a", 0, 0, 0], ["In", "3a", 0, 0, 0.2189], ["In", "3a", 0, 0, 0.7239], ["Ge", "3a", 0, 0, 0.5113], ["O", "9b", 0.0212, 0.7274, 0.6026], ["O", "9b", 0.0478, 0.3387, 0.1101]], "relaxed_in": "r²SCAN+U (U = 2.3 eV on Co)", "starting_structure": "a calculated one from the Alexandria database"}, "values": {"electron_mass_mₑ": 0.25, "electron_masses_by_direction_mₑ": {"in the ab plane": 0.24, "along c": 0.26}, "electron_density_of_states_mass_mₑ": 0.25, "effective_density_of_conduction_states_at_300_K_per_cm3": 3.1e+18, "distance_to_the_next_conduction_band_of_its_spin_eV": 1.73, "hole_mass_mₑ": 3.9, "hole_masses_by_direction_mₑ": {"in the ab plane": 3.3, "along c": 5.9}, "hole_density_of_states_mass_mₑ": 4.2, "effective_density_of_valence_states_at_300_K_per_cm3": 2.1e+20, "distance_to_the_next_valence_band_of_its_spin_eV": 0.08}, "ground_state": {"method": "r²SCAN+U", "program": "dft", "energy_above_hull_meV_per_atom": 40, "magnetic_order": "antiferromagnetic"}, "notes_on_the_results": {"notes": ["The magnetic cell is twice as large as the crystal's primitive cell. That folds the bands, so the next band can be the same one, brought from another wavevector."], "on_the_method": {"known_error": "We have no test on magnets or on bands as narrow as its holes', whose masses depend strongly on the functional and the U, and whose real carriers often hop as small polarons."}}, "run_times": {"this_property": ["r²SCAN+U single point with band energies, 5 runs (20 atoms, 216 k-points, spin-polarised): from 44 s (bands at 122 k-points) to 5.1 min (bands at 320 k-points) on 16 vCPUs, summing to 9.8 min.", "BoltzTraP2, band interpolation and Boltzmann transport (20 atoms, 8 bands, 548 irreducible k-points): 10 s on 4 vCPUs (AMD EPYC).", "Together these used 2.6 vCPU-hours."]}}